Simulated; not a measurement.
{"material": "amorphous Si₇₀Al₃₀ oxide", "nominal_atomic_percent": {"Al": 10.53, "O": 64.91, "Si": 24.56}, "how_its_cells_were_made": "The learned potential PET-MAD-S 1.6 cooled 6 melts of about 98 atoms (starting temperature 4300 to 4500 K) at 95 to 99 K/ps, with its pressure corrected to DFT's, to 45% of their starting temperature, and then to 300 K in a few ps. VASP, in r²SCAN+rVV10 without spin, then relaxed each glass's atoms and volume at 0 K. Springs kept the hot anions from pairing. So fast a quench leaves more disorder than a real glass has, and the composition may really crystallise or unmix.", "cell": "Number 6 of 6. One cell's values scatter about the glass's.", "atoms_in_the_cell": {"Al": 10, "O": 65, "Si": 25}, "structure": {"method": "A learned potential's quench, last relaxed in r²SCAN+rVV10 by our DFT code.", "cubic_cell_side_angstrom": 11.122, "positions_angstrom": {"Al": [[5.74, 0.99, 2.11], [3.68, 10.31, 9.79], [9.48, 7.6, 2.87], [8.56, 10.81, 8.15], [8.04, 2.58, 9.55], [0.52, 10.18, 9.53], [4.53, 0.95, 5.35], [8.62, 9.64, 4.89], [10.71, 3.27, 2.8], [9.16, 3.86, 0.76]], "O": [[10.9, 0.36, 10.38], [4.46, 0.9, 3.34], [2.52, 8.51, 1.85], [8.7, 3.08, 8.05], [4.22, 3.94, 7.5], [8.68, 4.93, 6.13], [9.2, 7.3, 9.76], [6.21, 1.13, 5.6], [10.14, 9.81, 5.57], [6.8, 2.26, 2.66], [8.68, 9.19, 3.13], [2.23, 2.17, 7.69], [7.33, 9.06, 5.83], [10.24, 5.03, 8.37], [0.62, 5.64, 10.39], [6.79, 6.56, 5.89], [7.01, 6.56, 0.14], [9.15, 7.5, 1.18], [6.22, 2.57, 9.21], [8.37, 2.53, 4.81], [1.81, 4.82, 8.29], [8.94, 3.71, 2.52], [4.03, 3.5, 2.65], [3.56, 0.11, 6.52], [2.52, 4.33, 0.69], [0.96, 10.66, 1.73], [6.58, 10.61, 2.13], [1.16, 6.28, 1.74], [3.76, 6.15, 2.07], [4.81, 9.04, 9.59], [0.3, 7.27, 8.37], [1.31, 8.74, 5.69], [9.26, 2.35, 11.06], [1.06, 11.01, 4.27], [2.14, 10.7, 8.8], [3.16, 10.51, 0.3], [2.3, 6.99, 4.03], [0.87, 0.07, 6.79], [7.37, 8.93, 10.55], [5.78, 5.14, 9.35], [0.47, 4.22, 3.86], [5.43, 1.48, 0.49], [8.45, 0.74, 9.62], [6.57, 7.71, 8.21], [8.6, 0.56, 6.65], [10.68, 1.56, 2.76], [8.65, 6.55, 3.96], [5.33, 4.61, 0.73], [4.03, 3.09, 9.94], [8.97, 7.62, 7.17], [10.08, 9.59, 8.6], [10.93, 4.1, 1.15], [6.97, 4.58, 4.09], [2.17, 4.25, 5.86], [1.08, 9.07, 10.74], [4.5, 0.59, 9.22], [10.84, 3.62, 6.33], [7.79, 4.18, 10.79], [6.99, 10.18, 8.33], [11.01, 7.87, 3.61], [0.4, 6.17, 5.65], [3.53, 2.35, 5.03], [8.2, 0.12, 4.1], [2.06, 1.81, 2.74], [8.98, 11.12, 1.21]], "Si": [[0.56, 10.18, 5.56], [3.91, 4.64, 1.52], [0.53, 5.69, 8.79], [9.91, 7.91, 8.44], [0.92, 7.45, 4.77], [0.9, 0.66, 2.87], [7.35, 7.77, 6.8], [6.44, 5.16, 10.84], [9.56, 4.13, 7.2], [1.08, 5.08, 0.69], [7.8, 5.68, 4.99], [1.93, 9.66, 0.88], [6.36, 9.0, 9.21], [2.44, 7.03, 2.43], [8.11, 10.6, 2.49], [9.47, 0.72, 10.95], [2.3, 0.55, 7.41], [0.67, 4.58, 5.4], [7.66, 3.25, 3.53], [2.58, 3.73, 7.32], [8.22, 7.63, 11.01], [4.97, 1.76, 10.15], [3.44, 2.23, 3.45], [5.02, 3.81, 8.87], [7.79, 1.14, 5.41]]}}, "density": {"method": "The volume that VASP's r²SCAN+rVV10 gave after the learned potential's quench.", "known_error": "It was 4% from the measured density (root mean square) in 45 oxide glasses and dense films.", "g_per_cm3": 2.43}, "thermal_conductivity": {"method": "Calculated by the harmonic theory of Allen and Feldman, in r²SCAN+rVV10 without spin, by our plane-wave PAW DFT code. That relaxed the cell's atoms again at its volume, to 0.003 eV/Å, and found its force constants by perturbation theory, at 500 eV and Γ. They were interpolated to 4×4×4 wavevectors, with the long-ranged forces of the Born charges. A mode's diffusivity sums its couplings to the others by the heat flux, and we gave that sum's delta function a Gaussian's standard deviation of 1.5 meV, which is four spacings of the lower half of the modes. The modes have Bose–Einstein statistics, and the structure is frozen at every temperature. Anharmonicity, the long free paths of sound waves, any electrons' heat and a film's interfaces are left out.", "known_error": "It usually reads low, and it failed its check on films. For about 55 bulk oxide glasses at room temperature, it gave a median 0.8 of the measured value, and 0.65 to 1.1 for eight in ten. About a quarter of those were measured as diffusivities, which we multiplied by our own heat capacities. For 19 oxide and nitride films the median was 0.8 too, but that range was 0.5 to 1.6, and it predicted the changes between one laboratory's films no better than assuming none. In–Zn and In–Ga–Zn oxides read 0.45 to 0.75, and no oxide of Hf or Zr could be checked. Other temperatures are nearly unchecked, and the cold values can be much lower still, as Si₃N₄'s was at 100 K.", "at_300_k_w_per_m_k": 0.964, "along_x_y_and_z_at_300_k_w_per_m_k": [0.835, 0.982, 1.08], "by_temperature_w_per_m_k": {"100 K": 0.465, "150 K": 0.658, "200 K": 0.793, "250 K": 0.891, "300 K": 0.964, "400 K": 1.07, "500 K": 1.13, "600 K": 1.17}}, "dielectric_response": {"method": "Perturbation theory in r²SCAN+rVV10 by our DFT code, on a shifted 2×2×2 mesh, with the ions' part from the harmonic modes at Γ. One soft mode can dominate that part in a cell.", "known_error": "These weren't themselves checked against measurements. In 356 oxide cells both constants were a median 2% above those of a method in VASP, whose static constant erred by about 25% against measured oxides. That one was 1.6 to 1.8 times too high for five of nine films with much La or Zr, and only 0.4 to 0.6 of the four highest measured constants, those of Nb₂O₅, SrTa₂O₆, LaLuO₃ and a bismuth borate.", "electronic_dielectric_constant": 2.3, "static_dielectric_constant": 4.76, "mean_born_charges_e": {"Al": 2.71, "O": -1.63, "Si": 3.16}}, "run_times": ["r²SCAN+rVV10 relaxation, perturbation theory with a field and Allen–Feldman sums in our DFT code (100 atoms): 507 s on 16 vCPUs (AMD EPYC)."]}